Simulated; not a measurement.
{"formula": "CsGaSe3", "space_group": "P2_1/c", "property": "point defect", "of": {"defect": "Ga vacancy"}, "method": {"name": "HSE06 supercell at one k-point, with the atoms held where r²SCAN+rVV10 left them after a search in PBEsol, and corrected for its size", "program": "VASP 6.6.1, with our DFT code for the band gap and the permittivities, and pydefect 0.10.1 for the correction"}, "notes": ["Charges from +3 to −3 were calculated, in a supercell of 60 atoms whose images lie 11.4 Å apart. There, at one mean-value k-point, away from Γ, VASP relaxed 22 defect structures with PBEsol, and then, with r²SCAN+rVV10, the best at each charge that the defect held. A relaxation stops, often at its first step in the second functional, once it is predicted to gain under 4 meV more in the first or 8 meV in the second, and that gain is counted. One that runs out of steps may have up to 50 meV left. The size correction (after Kumagai and Oba) uses a static permittivity of 6.8 to 10.6 by axis.", "Only the nearest neighbours are listed, so longer bonds may be left out.", "The remaining notes are on the crystal's structure and ground state.", "The gap in r²SCAN+rVV10 is typically 20 to 30% too narrow, by our tests."], "caution": "Some of these results are doubtful; see the notes after them.", "values": {"host_band_gap_eV": 2.73, "stable_charges": null, "transition_levels": [{"charges": "+1/-1", "above_valence_band_eV": 1.03, "below_conduction_band_eV": 1.7}, {"charges": "-1/-3", "above_valence_band_eV": null, "below_conduction_band_eV": null}]}, "structure": {"cell": {"a": 7.633, "b": 12.934, "c": 6.677, "beta": 105.87}, "sites": [["Cs", "4e", 0.2432, 0.0803, 0.2081], ["Ga", "4e", 0.321, 0.7268, 0.3588], ["Se", "4e", 0.0508, 0.6757, 0.8632], ["Se", "4e", 0.2112, 0.5747, 0.153], ["Se", "4e", 0.5025, 0.6702, 0.6908]], "relaxed_in": "r²SCAN+rVV10", "starting_structure": "a measured one from the Crystallography Open Database"}, "ground_state": {"method": "r²SCAN+rVV10", "program": "our DFT code", "energy_above_hull_meV_per_atom": 5, "magnetic_order": "none"}, "notes_on_the_results": {"notes": ["VASP then ran HSE06 on five of the defect's structures and on the perfect cell, with the atoms held. Those are the states that were stable in r²SCAN or might become so, and the hybrid hasn't tested any other charge. The valence-band top is the perfect cell's highest level, moved by r²SCAN's step from its k-point to the true top, and the gap of 2.7 eV is HSE06's by our DFT code.", "The study in r²SCAN has these doubts. At a charge of −3, but for the move of the conduction-band bottom to HSE06's, electrons are bound hardly more deeply than in the perfect crystal, if at all, and may lie on the host. So that charge isn't counted. Two or more of the vacancy's holes can bond the anions around it in many ways, and the search began from few of those. In our tests on cations' vacancies a wider one lowered some states by over 1 eV, and changed the stable charges of 25 of 38, mostly by adding a positive one low in the gap. So at the charges that hold that many holes the energy may be too high, and a stable charge or a level may be missing or wrong. Whether a charge more negative than −1 is stable isn't known, since that turns on an energy that this method can't give. The hybrid ran only on its structures, so a level beside a charge of −3 isn't settled here either.", "As the Fermi level rises through the gap, the defect's charge seems to go from +1 to −1, then −3. (+1/−1) lies 1.03 eV above the valence-band top and 1.70 eV below the conduction-band bottom. It takes more than one electron at once, but there the charge 0 lies 0.10 eV higher, so near that a negative U isn't shown. (−1/−3) isn't settled, and came out 2.26 eV above the valence-band top and 0.47 eV below the conduction-band bottom. It takes more than one electron at once (negative U), and there the charge −2 lies 0.15 eV higher.", "Counting from the valence-band top, the study from r²SCAN+rVV10's energies, in the same gap, has (+1/0) at 0.82 eV; (0/−1) at 0.85 eV; (−1/−3) at 2.17 eV. Not all of that study's levels are settled.", "At a charge of +1, one Se atom nearby moves 1.9 Å, and then has 2 Se at 2.35 Å, while one other Se atom moves 1.0 Å, and 4 atoms have between them formed 2 Se–Se bonds of 2.37 to 2.41 Å. At a charge of −1, one Se atom nearby moves 1.6 Å towards the site, and then has 3 Se at 2.42 to 2.78 Å. At a charge of −3, its 4 nearest Se (at first 2.38 to 2.42 Å away) move by 0.2 to 0.6 Å outwards, and two Se have formed a bond of 2.86 Å.", "HSE06 often makes so wide a gap too narrow, by a few tenths of an eV or, in the widest, by over 2 eV, so levels may lie further from one edge or both than is given, and one just inside the true gap may be missed."], "on_the_method": {"known_error": "This sort of defect wasn't checked systematically, but donors' levels deeper than 0.1 eV were 0.3 eV from measured ones on average, and anion vacancies' 0.5 eV."}}, "run_times": {"this_property": ["Our DFT code, r²SCAN single point (20 atoms, 20 k-points): 20 s on 4 vCPUs (AMD EPYC).", "Our DFT code, r²SCAN single point (20 atoms, 60 k-points): 9 s on 16 vCPUs (AMD EPYC).", "Our DFT code, r²SCAN single point with band energies, 4 runs (20 atoms): from 15 s (20 k-points, bands at 27 k-points) to 37 s (40 k-points, bands at 4 k-points) on 16 vCPUs, summing to 91 s.", "Our DFT code, HSE06 single point with band energies (20 atoms, 18 k-points, bands at 3 k-points): 3.3 min on 32 vCPUs (Intel Xeon).", "Our DFT code, r²SCAN DFPT Γ-point phonons, permittivity and Born charges with their ground state (20 atoms, 32 k-points, further k-points of its own for the field's response): 3.2 min on 16 vCPUs (Intel Xeon).", "pydefect, finite-size charge corrections, 27 runs: 2 to 3 s each on 4 vCPUs, summing to 58 s.", "Its runs, timed or not, include those on the perfect crystal, and the semilocal search for the defect's structures."]}}